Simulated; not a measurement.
{"formula": "MnB4", "space_group": "P2_1/c", "property": "the elastic constants, and the bulk, shear and Young's moduli", "method": {"name": "small strains, starting from the crystal as relaxed in PBE+D3", "program": "our DFT code", "run_in": "PBE+D3", "as_run": ["Our DFT code strained the relaxed crystal, in PBE+D3."], "in_general": "The cell is strained slightly along each independent direction, its atoms are relaxed, and the elastic constants are read from the stresses, in the ground state's own method and magnetic order. The moduli are Hill's means for a dense polycrystal at 0 K. They say how a perfect crystal gives at first, and nothing of when it yields or breaks. Our DFT code, VASP or ABINIT gives the forces and stresses, and our own scripts fit the constants to them. Outside our DFT code they also relax the atoms, and they correct VASP's stress for its cutoff."}, "notes": ["Our DFT code strained the relaxed crystal, in PBE+D3."], "structure": {"cell": {"a": 5.386, "b": 5.326, "c": 5.42, "beta": 114.76}, "sites": [["Mn", "4e", 0.2296, 0.0006, 0.223], ["B", "4e", 0.1354, 0.6868, 0.3616], ["B", "4e", 0.1715, 0.1293, 0.8233], ["B", "4e", 0.3367, 0.6294, 0.1578], ["B", "4e", 0.3714, 0.1814, 0.624]], "relaxed_in": "PBE+D3", "starting_structure": "a calculated one from the Materials Project"}, "values": {"bulk_modulus_in_GPa": 288, "shear_modulus_in_GPa": 251, "Young's_modulus_in_GPa": 584}, "notes_on_the_results": {"notes": ["Elastic constants in GPa (atoms relaxed under strains of about 2%, x along a and y in the plane of a and b): C₁₁ = 551, C₁₂ = 92.6, C₁₃ = 109, C₂₂ = 921, C₂₃ = 110, C₃₃ = 559, C₄₄ = 250, C₅₅ = 212, C₆₆ = 247, C₁₅ = 16.4, C₂₅ = 1.9, C₃₅ = −15.4, C₄₆ = −8.6.", "A polycrystal, by Hill's mean: bulk modulus 288 GPa, shear modulus 251 GPa, Young's modulus 584 GPa, Poisson's ratio 0.16."]}, "run_times": {"this_calculation": ["Our DFT code, PBE+D3 relaxation in a fixed cell for the elastic constants, 8 runs (20 atoms, 13×13×13 k-mesh): from 67 s to 5.4 min (both of those: 6 steps) on 16 vCPUs, summing to 18 min."]}}